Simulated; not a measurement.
{"formula": "LaMg", "space_group": "Pm-3m", "property": "a structure, formation energy and energy above competing phases from up to four learned potentials", "method": {"name": "a look by learned potentials, starting from the crystal as relaxed in r²SCAN", "program": "UPET 0.3.1; MACE 0.3.16; ASE 3.30", "run_in": "the learned potential PET-MAD", "as_run": ["Learned potentials relaxed the crystal again, with its symmetry kept, so the structure and all values here come from their relaxations and not from DFT's. They give no moments and no gap. This is PET-MAD's structure."], "in_general": "Up to four learned potentials, and not DFT, relax the crystal, its elements and its likeliest competing phases: PET-MAD 1.6 and PET-OMATPES, which learned r²SCAN, and PET-OMat and MACE-MPA-0, which learned PBE. The first that suits it gives the values. None has dispersion or tells magnetic orders apart. For nine in ten dense, nonmagnetic crystals, volume was within 1% of r²SCAN's, and energy above competing phases within 25 meV per atom. ASE relaxes each structure, and our own scripts compare their energies. A gas is taken as a solid, with a fixed correction to r²SCAN's gas in the potentials that learned that functional."}, "notes": ["potential | learned from | space group | volume (Å³ per atom) | formation energy (eV per atom) | height above the lowest mixture (meV per atom) | height above the formula's lowest other listed structure (meV per atom)", "Fixed settings of the potentials' relaxations of a crystal and its competing phases, unless a run says otherwise: BFGS moves the atoms and the cell together, in steps of up to 0.15 Å, until the forces are under 0.003 eV/Å or ten energies in a row lie within 0.04 meV per atom. It stops after 300 steps, or fewer in a cell of over 20 atoms, and has then settled only if its energy moved by under 2 meV per atom in the last fifth of those steps."], "values": {"volume_in_a_learned_potential_at_its_own_relaxed_structure_in_Å³_per_atom": 31.58, "formation_energy_in_a_learned_potential_at_its_own_relaxed_structures_in_eV_per_atom": -0.128, "energy_above_competing_phases_in_a_learned_potential_at_its_own_relaxed_structures_in_meV_per_atom": -1}, "structure": {"cell": {"a": 3.98}, "sites": [["La", "1a", 0, 0, 0], ["Mg", "1b", 0.5, 0.5, 0.5]], "relaxed_in": "r²SCAN", "starting_structure": "a measured one from the Crystallography Open Database"}, "notes_on_the_results": {"notes": ["Learned potentials relaxed the crystal again, with its symmetry kept, so the structure and all values here come from their relaxations and not from DFT's. They give no moments and no gap. This is PET-MAD's structure.", "Relaxed LaMg: space group Pm-3m, 2 atoms in the primitive cell, 31.58 Å³ per atom, 4.29 g/cm³", "{\"group\": \"Pm-3m\", \"cell\": {\"a\": 3.982}, \"sites\": [[\"La\", \"1a\", 0, 0, 0], [\"Mg\", \"1b\", 0.5, 0.5, 0.5]]}", "Neighbours: La has 8 Mg at 3.45 Å and 6 La at 3.98 Å. Mg has 8 La at 3.45 Å [cube]. The shortest Mg–Mg distance is 3.98 Å.", "PET-MAD | r²SCAN | Pm-3m | 31.58 | −0.128 | −1 | 0", "PET-OMATPES | r²SCAN | Pm-3m | 31.42 | −0.123 | −5 | 5", "PET-OMat | PBE | Pm-3m | 31.26 | −0.113 | −28 | 0", "MACE-MPA-0 | PBE | Pm-3m | 31.16 | −0.120 | −18 | 0", "Each potential's energies are on its own scale. It relaxed the elements too, and the listed phases that were likeliest to compete: 16 compounds of other formulas and 2 other structures of this formula. In PET-MAD the energy above these competing phases is −1 meV per atom, which is the height above the mixture. The crystal lies within 5 meV per atom of the lowest other listed structure in that potential, which counts as a tie.", "In PET-MAD, the lowest mixture is 67% LaMg₂ (from the Materials Project, space group P6_3/mmc) and 33% La₅Mg (from the Materials Project, space group R32), by atoms. In PET-OMATPES and MACE-MPA-0, it is 62% La₃Mg₂ (from Alexandria, space group I4/mmm) and 38% LaMg₂ (from the Materials Project, space group Fd-3m), by atoms. In PET-OMat, it is 71% La₃Mg₂ (from Alexandria, space group I4/mmm) and 29% LaMg₃ (from the Materials Project, space group Fm-3m), by atoms. In PET-MAD and PET-OMATPES, the formula's lowest other listed structure is LaMg (from the Materials Project, space group Pmma). In PET-OMat and MACE-MPA-0, it is LaMg (from the Materials Project, space group Pm-3m, relaxed from Pmma).", "Relaxing the crystal took 2 steps in PET-MAD, 2 steps in PET-OMATPES (from PET-MAD's result), 2 steps in PET-OMat and 2 steps in MACE-MPA-0."]}, "run_times": {"this_calculation": ["The learned potentials MACE-MPA-0, PET-MAD, PET-OMat and PET-OMATPES, relaxation in each, 23 runs: from 17 s (2 atoms) to 70 s (11 atoms) on 4 vCPUs, summing to 15 min."]}}